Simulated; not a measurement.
{"formula": "La9AlSn2", "space_group": "P4/mmm", "property": "magnetic ground state among collinear orders", "method": {"name": "r²SCAN", "program": "dft", "known_error": "On metals with no moment on V to Ni or in an f shell in our tests, it told rightly whether a magnet has a net moment or is an antiferromagnet in 4 of 7, gave moments to 7 of 18 that have no magnetic order, and made weak magnets' moments several times too large. Its competing phases and elements may have used any of our builds. Put on one zero, their energies agreed within 0.13 meV per atom in nine of ten, but about one magnetic run in fifty ended in another state."}, "notes": ["The moments are spins alone, and a site's is that within a sphere whose radius is about 0.4 of its atom's shortest bond.", "A label such as La1 counts that element's sites, in the structure's order.", "The polarisation is averaged over about 0.1 eV.", "The values leave out spin–orbit coupling."], "caution": "Some of these results are doubtful; see the notes after them.", "values": {"magnetic_order": "ferromagnetic", "kind_of_order_is_decided_in_this_method": false, "net_moment_μB_per_formula_unit": 1.66, "magnetisation_T": 0.051, "site_moments_μB": {"La1": 0.11, "La2": 0.14, "La3": 0.11, "La4": 0.12}, "spin_polarisation_at_fermi_level_percent": 0, "list_of_orders": [{"order": "parallel spins", "energy_meV_per_magnetic_atom": 0}, {"order": "no moments", "energy_meV_per_magnetic_atom": 1.9}]}, "structure": {"cell": {"a": 5.032, "c": 15.082}, "sites": [["La", "1a", 0, 0, 0], ["La", "2e", 0, 0.5, 0.5], ["La", "2g", 0, 0, 0.3315], ["La", "4i", 0, 0.5, 0.1641], ["Al", "1c", 0.5, 0.5, 0], ["Sn", "2h", 0.5, 0.5, 0.332]], "relaxed_in": "r²SCAN", "starting_structure": "a calculated one from the Alexandria database"}, "ground_state": {"method": "r²SCAN", "program": "dft", "energy_above_hull_meV_per_atom": 13}, "notes_on_the_results": {"notes": ["By their coarse meshes of k-points, the list's energies can be several meV off.", "The magnetic order is undecided, since the lowest states are too close to rank with confidence. One of them has no moments, and the values are for another. DFT often gives a metal weak moments that the real one lacks, so this one's may not be real.", "No state is clearly lower than this one, of those found from 14 collinear starts. The list's distances and energies, per La, are from rougher runs with fewer k-points, on the structure relaxed from parallel spins. With the full k-points, and relaxed only where that promised a gain, the best other state lies 0.9 meV per La higher. One rougher run, whose opposed spins are slight within the atomic spheres, ended 1.4 meV per La above parallel spins, and isn't counted among the other states.", "Its states at the Fermi level have no value with spin–orbit coupling, since the ground state and the further runs with it and without it don't all have the same net moment, which may or may not be the coupling's doing."]}}